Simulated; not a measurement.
{"reaction": "SiMe3(OCH2CF3) → SiMe3 + OCH2CF3", "what": "Loss of OCH2CF3 from trimethyl(2,2,2-trifluoroethoxy)silane as a radical, in the gas", "ligands": {"Me": "methyl", "OCH2CF3": "2,2,2-trifluoroethoxo"}, "about": "Each species is calculated as one uncharged molecule in vacuum, in its lowest form found, whatever its form in a real solid, liquid or vapour. Molecules are chosen to fill series, and some have never been made.", "series": ["Loss of OCH2CF3 from MMe3(OCH2CF3) as a radical, in the gas", "Loss of X from SiMe3X as a radical, in the gas", "Loss of OCH2CF3 from Si(OCH2CF3)Z3 as a radical, in the gas"], "method": {"program": "The DFT code, in Gaussian basis sets, with all electrons and scalar relativity (X2C).", "structures": "Shapes, conformers and spins were searched with the learned potential OrbMol-v2. The lowest few of each spin were then relaxed in PBE0-D3(BJ), which also gave the harmonic vibrations. That used x2c-TZVPPall on C and H, and the energies' basis on other atoms.", "energies": "Single points on those structures, each with a search for lower electronic states, in x2c-TZVPPall (quadruple zeta from K on) with added diffuse functions, and with no counterpoise correction. Open shells are unrestricted, and so is a singlet where that lowers it. Each species has the spin that is lowest in ωB97M-V, which is the main method. ωB97M(2) is a double hybrid.", "CCSD(T)": "On restricted Hartree–Fock orbitals, in x2c-TZVPPall, plus MP2's change on going to x2c-QZVPPall with added diffuse functions. Hf to Hg instead have cc-pwCVTZ-PP and cc-pwCVQZ-PP, with core potentials. The valence is correlated, with any shells just under it, and the rest is frozen. It isn't extrapolated to a complete basis.", "thermal_terms": "An ideal gas at 1 bar, of rigid rotors with PBE0-D3(BJ)'s unscaled harmonic vibrations. The entropy of modes under about 100 cm⁻¹ is damped by Grimme's formula. Only one conformer counts, so entropies and free energies of floppy molecules are rough. All the methods share these terms, and the spin–orbit shift.", "charges_and_bond_orders": "Intrinsic charges and spin populations come from the DFT code's own form of intrinsic atomic orbitals, and bond orders are Wiberg–Mayer indices in similar orbitals.", "spin_orbit_coupling": "Only degenerate radicals' first-order lowering is counted, from their PBE0 orbitals, or for a free atom from the DFT code's built-in PBE atom."}, "check_against_measurements": "This reaction counts as unchecked, as the check had too few cases like it. On 36 measured main-group bond enthalpies (nearly all to H, halogens or alkyls, and none of them to Ga or In), ωB97M-V is off by a mean of 10 kJ/mol (3.1%), and passes the marks that were set beforehand.", "check_of_the_search": "Of 139 random reactions that were searched again, with 2.5 times the effort and other random starts, 0 of 263 species and 2 of 32 saddles came out over 4 kJ/mol lower. The largest fall in a barrier was 41 kJ/mol (13%). The reaction enthalpies moved by a mean of 0.1 kJ/mol (0.04%). That leaves out 1 whose repeat hadn't ended.", "products_less_reactants": {"enthalpy_at_298_K_kJ_per_mol": {"ωB97M-V": 505.2, "PBE0-D3(BJ)": 470.5, "r²SCAN-D4": 467.2, "ωB97M(2)": 505.5, "CCSD(T)": 506.3}, "agreement": "The 5 values agree on its sign. They span 39 kJ/mol, or 8% of ωB97M-V's.", "its_parts_kJ_per_mol": {"ωB97M-V electronic energy": 520.8, "spin–orbit shift": 0.0, "PBE0-D3(BJ) zero-point energy": -17.2, "heating to 298 K": 1.6}, "PBE0-D3(BJ)_entropy_at_298_K_J_per_mol_K": 188, "ωB97M-V_Gibbs_energy_at_1_bar_kJ_per_mol": {"298 K": 449, "500 K": 409, "700 K": 369}, "D3(BJ)_dispersion's_part_of_PBE0's_value_kJ_per_mol": 12.3}, "the_broken_bond_in_PBE0-D3(BJ)": {"ligand": "OCH2CF3", "distances_Å": {"Si–O": 1.67}, "bond_order": 0.74, "relaxed_force_constant_N_per_m": 396, "ligand's_intrinsic_charge_e": -0.48, "ligand's_Bader_charge_e": -0.85, "electronic_energy_to_part_the_unrelaxed_fragments_kJ_per_mol": 491, "their_relaxation_afterwards_kJ_per_mol": {"the rest": -1, "the ligand": -4}}, "ceilings_on_the_rate": {"method": "A rough ceiling, as no path was searched: the equilibrium constant, times the rate at which the two products would rejoin if every collision of hard spheres 5 Å across did so, and at most kT/h. A barrier to rejoining, a change of spin or the need to line up makes the real rate lower, perhaps by powers of ten. It's the forward rate alone, in the high-pressure limit, so a small molecule at a reactor's pressure can be far slower, and a surface far faster. The rates aren't checked against measurements, and an error of 10 kJ/mol changes one 8-fold at 300 °C. The methods share their entropies, whose error can be tenfold too, and isn't in the spread.", "200 °C": {"log10_of_the_rate_per_s": {"ωB97M-V": -36.0, "PBE0-D3(BJ)": -32.1, "r²SCAN-D4": -31.8, "ωB97M(2)": -36.0, "CCSD(T)": -36.1}, "spread_across_methods_in_powers_of_ten": 4.3, "in_ωB97M-V": {"set_by": "the products' parting", "ΔH_kJ_per_mol": 504, "log10_of_the_prefactor_of_exp(−ΔH/RT)_per_s": 19.7}}, "300 °C": {"log10_of_the_rate_per_s": {"ωB97M-V": -26.2, "PBE0-D3(BJ)": -23.0, "r²SCAN-D4": -22.7, "ωB97M(2)": -26.2, "CCSD(T)": -26.3}, "spread_across_methods_in_powers_of_ten": 3.6, "in_ωB97M-V": {"set_by": "the products' parting", "ΔH_kJ_per_mol": 503, "log10_of_the_prefactor_of_exp(−ΔH/RT)_per_s": 19.7}}, "400 °C": {"log10_of_the_rate_per_s": {"ωB97M-V": -19.3, "PBE0-D3(BJ)": -16.7, "r²SCAN-D4": -16.4, "ωB97M(2)": -19.4, "CCSD(T)": -19.4}, "spread_across_methods_in_powers_of_ten": 3.0, "in_ωB97M-V": {"set_by": "the products' parting", "ΔH_kJ_per_mol": 502, "log10_of_the_prefactor_of_exp(−ΔH/RT)_per_s": 19.6}}}, "species": [{"species": "SiMe3(OCH2CF3)", "name": "trimethyl(2,2,2-trifluoroethoxy)silane", "formula": "C5H11F3OSi", "spin": "singlet", "starts_relaxed": {"by the learned potential": 32, "by DFT, until clearly higher": 3}, "in_PBE0-D3(BJ)": {"bonds_to_the_centre": [{"ligand": "Me", "count": 3, "distances_Å": {"Si–C": 1.862}, "bond_order": 0.87, "relaxed_force_constant_N_per_m": 294, "ligand's_intrinsic_charge_e": -0.3}, {"ligand": "OCH2CF3", "count": 1, "distances_Å": {"Si–O": 1.67}, "bond_order": 0.74, "relaxed_force_constant_N_per_m": 396, "ligand's_intrinsic_charge_e": -0.48}], "angles_degrees": {"C–Si–C": [110, 111], "C–Si–O": [105, 109]}, "centre's_charge_e": {"intrinsic": 1.39, "Bader": 2.96}, "dipole_moment_D": 2.28, "highest_filled_level_eV": -8.05, "orbital_gap_eV": 7.75, "zero_point_energy_kJ_per_mol": 417.8, "entropy_at_298_K_J_per_mol_K": 471, "strongest_harmonic_infrared_bands_[cm⁻¹,km/mol]": [[863, 209], [882, 188], [1188, 420], [1217, 278], [1311, 135]], "atoms_Å": "Si 0.000 0.000 0.000; C -0.031 -0.592 -1.765; H 0.981 -0.637 -2.172; H -0.620 0.072 -2.399; H -0.463 -1.594 -1.828; C 1.011 -1.154 1.054; H 2.043 -1.192 0.699; H 1.025 -0.827 2.095; H 0.607 -2.168 1.022; C -1.732 0.189 0.672; H -1.733 0.561 1.699; H -2.230 -0.784 0.677; H -2.336 0.862 0.060; F -1.010 2.650 -1.815; C -0.071 3.348 -1.157; F 1.000 3.416 -1.950; F -0.539 4.594 -0.994; C 0.244 2.733 0.192; O 0.790 1.469 0.077; H -0.687 2.751 0.769; H 0.960 3.398 0.682"}}, {"species": "SiMe3", "name": "trimethylsilicon", "formula": "C3H9Si", "spin": "doublet", "⟨S²⟩_in_ωB97M-V": 0.751, "starts_relaxed": {"by the learned potential": 16, "by DFT, until clearly higher": 1}, "in_PBE0-D3(BJ)": {"bonds_to_the_centre": [{"ligand": "Me", "count": 3, "distances_Å": {"Si–C": 1.879}, "bond_order": 0.93, "relaxed_force_constant_N_per_m": 273, "ligand's_intrinsic_charge_e": -0.28}], "angles_degrees": {"C–Si–C": [110]}, "centre's_charge_e": {"intrinsic": 0.85, "Bader": 2.1}, "centre's_intrinsic_spin_population": 0.89, "dipole_moment_D": 0.73, "highest_filled_level_eV": -5.2, "orbital_gap_eV": 3.71, "zero_point_energy_kJ_per_mol": 287.4, "entropy_at_298_K_J_per_mol_K": 337, "strongest_harmonic_infrared_bands_[cm⁻¹,km/mol]": [[725, 30], [860, 192], [1261, 46], [3029, 30], [3112, 22]], "atoms_Å": "Si 0.000 0.000 0.000; C 0.054 0.152 1.872; H -0.564 -0.611 2.349; H 1.072 0.048 2.250; H -0.323 1.133 2.182; C 1.090 1.308 -0.794; H 0.731 2.309 -0.529; H 1.080 1.225 -1.882; H 2.124 1.222 -0.457; C -1.767 0.159 -0.618; H -2.412 -0.603 -0.177; H -2.173 1.140 -0.350; H -1.819 0.059 -1.704"}}, {"species": "OCH2CF3", "name": "2,2,2-trifluoroethoxyl radical", "formula": "C2H2F3O", "smiles": "[O]CC(F)(F)F", "spin": "doublet", "⟨S²⟩_in_ωB97M-V": 0.754}], "run_times": ["search over shapes, conformers and spins, with the learned potential OrbMol-v2, 3 runs (8 to 21 atoms): 18 to 70 s each on 4 vCPUs (AMD EPYC, Intel Xeon).", "PBE0-D3(BJ) relaxations and vibrations, in the DFT code (21 atoms): 167 s on 8 vCPUs (AMD EPYC).", "single points in four functionals, with PBE0's charges and bond orders, in the DFT code (21 atoms): 143 s on 8 vCPUs (AMD EPYC).", "PBE0-D3(BJ) relaxations and vibrations, in the DFT code, 2 runs (8 to 13 atoms): 30 to 200 s each on 4 vCPUs (AMD EPYC).", "single points in four functionals, with PBE0's charges and bond orders, in the DFT code, 2 runs (8 to 13 atoms): 47 to 88 s each on 4 vCPUs (AMD EPYC).", "CCSD(T) in a triple-zeta basis, and MP2 in a quadruple-zeta one, in the DFT code (21 atoms): 453 s on 32 vCPUs (AMD EPYC).", "CCSD(T) in a triple-zeta basis, and MP2 in a quadruple-zeta one, in the DFT code (13 atoms): 43 s on 16 vCPUs (AMD EPYC).", "CCSD(T) in a triple-zeta basis, and MP2 in a quadruple-zeta one, in the DFT code (8 atoms): 290 s on 8 vCPUs (AMD EPYC).", "PBE0-D3(BJ) single points of the two unrelaxed fragments, in the DFT code (8 atoms): 11 s on 8 vCPUs (AMD EPYC)."]}